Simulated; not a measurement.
{"formula": "CdVI4", "space_group": "C2/m", "property": "one free layer's structure and bands, and the energy to peel it off the crystal", "method": {"name": "r²SCAN+U+rVV10 (U = 1 eV on V), with HSE06 for the gap that is marked so", "program": "dft", "known_error": "Layers with moments or a Hubbard U are all but untested against measurement, and in our tests of r²SCAN+rVV10 on others its exfoliation energies lay within the wide scatter of measurements for three crystals and 35% under the one measurement for a fourth, the gaps of 11 monolayers were on average a fifth narrower than tunnelling spectra give on a substrate (which itself narrows them), and the ionisation energies of three dichalcogenides were within 0.15 eV of the usual values on a substrate, so that with the narrow gaps their affinities came out 0.4 to 0.6 eV too large, while wide-gap BN's ionisation energy was 1.5 eV too small. Those tests were all without HSE06."}, "notes": ["The gap is called direct or indirect in the zone of the layer's magnetic cell.", "X lies along the layer's a, and Y along its b.", "The layer's gap and levels depend on the Hubbard U, and on the program: in our tests on three such layers, two programs' gaps differed by 0.03 to 0.5 eV.", "The layer's other figures leave out spin–orbit coupling.", "The free layer keeps the order of spins that it has within the crystal, and no other was tried.", "The shortest contact between the crystal's layers is I–I.", "The layer was relaxed with about 14 Å of vacuum between its images, keeping its symmetry, and wasn't tested for distortions or unstable vibrations. Its cell is converged to about 0.3% by its stress, with any steps made between relaxations in fixed cells.", "The space group and the ground state are the bulk crystal's, as are the sizes of the errors in the later notes, though their warnings about the method hold for the layer too.", "The remaining notes are on the crystal's structure and ground state.", "In our tests on five chlorides and bromides, the gap in r²SCAN with a U was up to 1.5 eV too narrow.", "r²SCAN+U+rVV10 can choose the wrong magnetic order, or give one to a crystal that really has none."], "caution": "Some of these results are doubtful; see the notes after them.", "structure": {"free_layer": {"layer_group_in_its_standard_setting": "p2/m11", "cell": {"a": 4.169, "b": 14.522, "gamma": 90.0}, "columns": ["element", "x", "y", "height_Å", "moment_within_its_sphere_μB"], "atoms": [["Cd", 0.0, 0.0, 0.0, 0.0], ["Cd", 0.0, 0.5, 0.0, 0.0], ["V", 0.5, 0.25, 0.0, -2.7], ["V", 0.5, 0.75, 0.0, 2.7], ["I", 0.5, 0.0896, -1.687, 0.02], ["I", 0.5, 0.5896, -1.687, -0.02], ["I", 0.0, 0.3281, -1.636, 0.03], ["I", 0.0, 0.8282, -1.636, -0.03], ["I", 0.0, 0.1719, 1.636, 0.03], ["I", 0.0, 0.6718, 1.636, -0.03], ["I", 0.5, 0.4104, 1.687, 0.02], ["I", 0.5, 0.9104, 1.687, -0.02]], "relaxed_in": "r²SCAN+U+rVV10 (U = 1 eV on V)"}, "bulk_crystal": {"cell": {"a": 15.448, "b": 4.169, "c": 7.261, "beta": 118.2}, "sites": [["Cd", "2a", 0, 0, 0], ["V", "2d", 0, 0.5, 0.5], ["I", "4i", 0.1204, 0, 0.4648], ["I", "4i", 0.3768, 0, 0.0551]], "relaxed_in": "r²SCAN+U+rVV10 (U = 1 eV on V)", "starting_structure": "a calculated one from the Alexandria database"}}, "values": {"exfoliation_energy_meV_per_Å2": 12.8, "exfoliation_energy_meV_per_atom": 65, "layer_band_gap_eV": 2.19, "layer_gap_is_direct": false, "layer_least_direct_gap_eV": 2.4, "layer_valence_top_at": "Γ", "layer_conduction_bottom_at": "X", "layer_band_gap_hse06_eV": 2.79, "layer_band_gap_with_spin_orbit_eV": 2.16, "layer_ionisation_energy_eV": 5.99, "layer_electron_affinity_eV": 3.8, "layer_magnetic_order": "antiferromagnetic", "layer_thickness_between_outermost_nuclei_Å": 3.37, "layer_strain_when_freed_percent": 0.0, "layer_spacing_in_the_crystal_Å": 6.81, "shortest_contact_between_layers_Å": 4.17}, "ground_state": {"method": "r²SCAN+U+rVV10", "program": "dft", "energy_above_hull_meV_per_atom": 2, "magnetic_order": "antiferromagnetic"}, "notes_on_the_results": {"notes": ["Where the edges lie is less sure than the gap, since other valleys may come close.", "In HSE06, by the DFT code, at the same positions and without spin–orbit coupling, the layer's gap is 2.79 eV. The crystal's gap in HSE06 is 2.73 eV.", "In the DFT code's r²SCAN+U+rVV10, the layer's gap is 2.16 eV with spin–orbit coupling and 2.19 eV without. The run with the coupling was started with the spins along the layer's normal.", "The cell given is the layer's magnetic one, with 2 times the area of its chemical cell."]}, "run_times": {"this_property": ["r²SCAN+U+rVV10 single point, 7 runs (12 atoms, 48 k-points, spin-polarised): 6 to 21 s each on 16 vCPUs, summing to 89 s.", "r²SCAN+U+rVV10 single point, 2 runs (12 atoms, 12 k-points, spin-polarised, cell with vacuum): 52 to 71 s each on 4 vCPUs (Intel Xeon).", "r²SCAN+U+rVV10 relaxation in a fixed cell, 3 runs (12 atoms, 12 k-points, spin-polarised, cell with vacuum): from 11 s (5 steps) to 25 s (4 steps) on 16 vCPUs, summing to 47 s.", "r²SCAN+U+rVV10 single point with band energies, 5 runs (12 atoms, spin-polarised, cell with vacuum): from 21 s (12 k-points, bands at 42 k-points) to 69 s (12 k-points, bands at 36 k-points) on 16 vCPUs, summing to 4.2 min.", "HSE06 single point with band energies (12 atoms, 6 k-points, bands at 4 k-points, spin-polarised, cell with vacuum): 70 s on 32 vCPUs (Intel Xeon).", "HSE06 single point with band energies (12 atoms, 25 k-points, bands at 3 k-points, spin-polarised): 43 s on 16 vCPUs (AMD EPYC).", "r²SCAN+U+rVV10+SOC single point with band energies (12 atoms, 6 k-points, bands at 15 k-points, cell with vacuum): 2.1 min on 16 vCPUs (Intel Xeon).", "Together these used 3.2 vCPU-hours."]}}